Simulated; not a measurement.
{"formula": "Sn3Te2S", "space_group": "Immm", "property": "electric field gradients and quadrupole couplings", "method": {"name": "r²SCAN+rVV10", "program": "dft", "known_error": "These runs use's own PAW data, which differ from the ground state's."}, "notes": ["The gradients are for atoms at rest. Vzz is the tensor's principal value of largest size. A coupling is the size of eQVzz/h, for the isotope's tabulated quadrupole moment Q (Stone, IAEA, INDC(NDS)-0833, 2021). A site's number counts its element's sites in the structure's order.", "Spin–orbit coupling is left out, which can move the gradients at and beside Sn and Te. In our tests it moved some heavy elements' by next to nothing, and Bi's in Bi₂Se₃ by over half.", "The remaining notes are on the crystal's structure and ground state.", "The ground state's two gaps alone don't show whether spin–orbit coupling has inverted the bands."], "caution": "Some of these results are doubtful; see the notes after them.", "structure": {"cell": {"a": 4.342, "b": 6.194, "c": 13.003}, "sites": [["Sn", "2a", 0, 0, 0], ["Sn", "4i", 0, 0, 0.3506], ["Te", "4j", 0.5, 0, 0.1737], ["S", "2d", 0.5, 0, 0.5]], "relaxed_in": "r²SCAN+rVV10", "starting_structure": "a calculated one from the Alexandria database"}, "values": {"sites": {"Sn1": {"Vzz_1e21_V_per_m2": 14.6, "asymmetry": 0.04}, "Sn2": {"Vzz_1e21_V_per_m2": -5.21, "asymmetry": 0.12}, "Te": {"Vzz_1e21_V_per_m2": -4.26, "asymmetry": 0.42}, "S": {"Vzz_1e21_V_per_m2": 2.65, "asymmetry": 0.2, "Vzz_axis": "along a", "isotope": "33S", "quadrupole_coupling_size_MHz": 4.44, "highest_NQR_line_MHz": 2.23}}}, "ground_state": {"method": "r²SCAN+rVV10", "program": "dft", "energy_above_hull_meV_per_atom": 71, "magnetic_order": "none"}, "notes_on_the_results": {"notes": ["By Löwdin's projections in the DFT code, S's p orbital along the axis of Vzz holds 1.48 electrons, and the two across it 1.56 each on average. These counts move charge from anions to cations, so they compare only between sites with like neighbours, and to about 0.03 electron. In our tests an imbalance of under 0.2 electron followed the gradient poorly.", "At Sn1, Sn2 and Te, a coarser mesh of k-points may change the gradient by up to a quarter, or by 0.04 × 10²¹ V/m² where it is small.", "The remaining notes are on the crystal's structure and ground state.", "The ground state's bands, in r²SCAN+rVV10, touch or overlap only slightly, and that functional can close a real gap."]}, "run_times": {"this_property": ["r²SCAN+rVV10 single point with electric field gradients (6 atoms, 2,560 k-points): 3.9 min on 4 vCPUs (Intel Xeon).", "r²SCAN+rVV10 single point with electric field gradients on a coarser k-mesh as a check (6 atoms, 1,125 k-points): 46 s on 4 vCPUs (Intel Xeon).", "r²SCAN+rVV10 single point (6 atoms, 240 k-points): 18 s on 4 vCPUs (AMD EPYC).", "Together these used 20 vCPU-minutes."]}}